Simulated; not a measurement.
{"formula": "Mg3ZnO4", "space_group": "Cmmm", "property": "shifts of the vibrations at Γ with pressure", "method": {"name": "harmonic modes at Γ, from force constants by perturbation theory in r²SCAN, in cells with 2% less and more volume, with the shape and atoms relaxed", "program": "The DFT code, with our own scripts for the modes and their slopes", "known_error": "In our tests on 14 insulators without moments, half of 62 measured slopes, all under 10 cm⁻¹ per GPa, were met within 0.4, and nine in ten within 1.1."}, "notes": ["A Grüneisen parameter is −d ln ν/d ln V, and a slope is that times the frequency over the bulk modulus, both at zero pressure and 0 K.", "In our tests, two codes' Grüneisen parameters differed by up to 0.15 for lines above 170 cm⁻¹, and mostly by up to 0.4 for those from 90 to 150, and none under 90 was compared. For a line near 90 cm⁻¹ that pressure softens fast, they were −5.9 and −4.4.", "Polar modes are taken at their transverse frequencies.", "The remaining notes are on the crystal's structure and ground state.", "The gap in r²SCAN is typically 20 to 30% too narrow, by our tests."], "structure": {"cell": {"a": 5.965, "b": 8.44, "c": 2.987}, "sites": [["Mg", "2a", 0, 0, 0], ["Mg", "4f", 0.25, 0.25, 0.5], ["Zn", "2b", 0.5, 0, 0], ["O", "4h", 0.2452, 0, 0.5], ["O", "4i", 0, 0.2473, 0]], "relaxed_in": "r²SCAN", "starting_structure": "a calculated one from the Alexandria database"}, "values": {"highest_mode_slope_cm-1_per_GPa": 4.0, "highest_mode_gruneisen_parameter": 1.21, "least_gruneisen_parameter_of_modes_from_50_cm-1": 0.94, "modes": [{"frequency_cm-1": 157, "symmetry": "B1u", "allowed_in": "infrared", "gruneisen_parameter": 2.5, "slope_cm-1_per_GPa": 2.2, "kinetic_energy_and_motion": "Zn 67%, Mg 21%"}, {"frequency_cm-1": 191, "symmetry": "B2u", "allowed_in": "infrared", "gruneisen_parameter": 2.34, "slope_cm-1_per_GPa": 2.6, "kinetic_energy_and_motion": "Zn 57%, Mg 30%"}, {"frequency_cm-1": 202, "symmetry": "B3u", "allowed_in": "infrared", "gruneisen_parameter": 1.78, "slope_cm-1_per_GPa": 2.1, "kinetic_energy_and_motion": "Zn 55%, Mg 32%"}, {"frequency_cm-1": 265, "symmetry": "B3u", "allowed_in": "infrared", "gruneisen_parameter": 1.38, "slope_cm-1_per_GPa": 2.1, "kinetic_energy_and_motion": "Mg 90%"}, {"frequency_cm-1": 268, "symmetry": "Au", "allowed_in": "neither Raman nor infrared", "gruneisen_parameter": 2.16, "slope_cm-1_per_GPa": 3.3, "kinetic_energy_and_motion": "Mg 100%"}, {"frequency_cm-1": 283, "symmetry": "B1u", "allowed_in": "infrared", "gruneisen_parameter": 0.94, "slope_cm-1_per_GPa": 1.6, "kinetic_energy_and_motion": "Mg 84%, O 16%"}, {"frequency_cm-1": 325, "symmetry": "B2g", "allowed_in": "Raman", "gruneisen_parameter": 2.42, "slope_cm-1_per_GPa": 4.6, "kinetic_energy_and_motion": "O 100%; stretches Zn–O and Mg–O"}, {"frequency_cm-1": 325, "symmetry": "Ag", "allowed_in": "Raman", "gruneisen_parameter": 2.44, "slope_cm-1_per_GPa": 4.6, "kinetic_energy_and_motion": "O 100%; stretches Zn–O and Mg–O"}, {"frequency_cm-1": 350, "symmetry": "B3g", "allowed_in": "Raman", "gruneisen_parameter": 2.01, "slope_cm-1_per_GPa": 4.1, "kinetic_energy_and_motion": "O 100%; stretches Mg–O"}, {"frequency_cm-1": 351, "symmetry": "B1g", "allowed_in": "Raman", "gruneisen_parameter": 1.96, "slope_cm-1_per_GPa": 4.0, "kinetic_energy_and_motion": "O 100%; stretches Mg–O"}, {"frequency_cm-1": 362, "symmetry": "B2u", "allowed_in": "infrared", "gruneisen_parameter": 2.0, "slope_cm-1_per_GPa": 4.2, "kinetic_energy_and_motion": "Mg 65%, O 30%; stretches Mg–O"}, {"frequency_cm-1": 368, "symmetry": "B3u", "allowed_in": "infrared", "gruneisen_parameter": 2.41, "slope_cm-1_per_GPa": 5.1, "kinetic_energy_and_motion": "O 59%, Mg 39%; stretches Mg–O"}, {"frequency_cm-1": 376, "symmetry": "B1u", "allowed_in": "infrared", "gruneisen_parameter": 2.5, "slope_cm-1_per_GPa": 5.5, "kinetic_energy_and_motion": "O 56%, Mg 44%; stretches Mg–O"}, {"frequency_cm-1": 393, "symmetry": "B2u", "allowed_in": "infrared", "gruneisen_parameter": 1.92, "slope_cm-1_per_GPa": 4.4, "kinetic_energy_and_motion": "Mg 72%, O 26%; stretches Mg–O"}, {"frequency_cm-1": 431, "symmetry": "B3u", "allowed_in": "infrared", "gruneisen_parameter": 2.04, "slope_cm-1_per_GPa": 5.1, "kinetic_energy_and_motion": "O 87%; stretches Mg–O"}, {"frequency_cm-1": 434, "symmetry": "B1u", "allowed_in": "infrared", "gruneisen_parameter": 2.12, "slope_cm-1_per_GPa": 5.3, "kinetic_energy_and_motion": "O 84%, Mg 16%; stretches Mg–O"}, {"frequency_cm-1": 481, "symmetry": "B3u", "allowed_in": "infrared", "gruneisen_parameter": 1.08, "slope_cm-1_per_GPa": 3.0, "kinetic_energy_and_motion": "Mg 90%"}, {"frequency_cm-1": 515, "symmetry": "B2u", "allowed_in": "infrared", "gruneisen_parameter": 1.26, "slope_cm-1_per_GPa": 3.7, "kinetic_energy_and_motion": "Mg 80%, O 18%; stretches Mg–O"}, {"frequency_cm-1": 541, "symmetry": "B2u", "allowed_in": "infrared", "gruneisen_parameter": 1.05, "slope_cm-1_per_GPa": 3.3, "kinetic_energy_and_motion": "O 82%, Mg 18%"}, {"frequency_cm-1": 560, "symmetry": "B1g", "allowed_in": "Raman", "gruneisen_parameter": 1.13, "slope_cm-1_per_GPa": 3.6, "kinetic_energy_and_motion": "O 100%; stretches Mg–O"}, {"frequency_cm-1": 578, "symmetry": "Ag", "allowed_in": "Raman", "gruneisen_parameter": 1.21, "slope_cm-1_per_GPa": 4.0, "kinetic_energy_and_motion": "O 100%; stretches Zn–O and Mg–O"}], "bulk_modulus_GPa": 173, "percent_change_of_axes_for_1_percent_of_volume": {"a": 0.33, "b": 0.33, "c": 0.33}}, "ground_state": {"method": "r²SCAN", "program": "dft", "energy_above_hull_meV_per_atom": 24, "magnetic_order": "none"}, "notes_on_the_results": {"notes": ["A separate calculation of its harmonic spectrum, by frozen waves, found no imaginary mode at its own wavevectors."]}, "run_times": {"this_property": ["r²SCAN relaxation in a fixed cell, 6 runs (8 atoms, 540 k-points): from 4 s to 7 s (both of those: 3 steps) on 16 vCPUs, summing to 34 s.", "r²SCAN DFPT Γ-point phonons with their ground state, 3 runs (8 atoms, 120 k-points): 10 to 12 s each on 16 vCPUs (AMD EPYC), summing to 33 s.", "Together these used 18 vCPU-minutes."]}}